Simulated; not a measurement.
{"property": "binding of a point defect to a dislocation", "host": "BP", "host_structure": "zinc-blende", "dislocation": "30° Shockley partial", "burgers_vector": "1/6⟨112⟩, 1.85 Å long", "line": "⟨110⟩", "glide_plane": "{111}", "core": "P core", "form": "glide set, with its core atoms paired along the line", "defect": "Cu in place of B", "series": ["Substitutes for B, and its vacancy, at the 30° Shockley partial (P core) in BP, by defect", "Cu in place of B at the dislocations of BP, by dislocation"], "definition": "The defect's energy in the perfect crystal less that at its best place found at the core, each over the same cell without it, so that a positive value means attraction. The defect is defined by the atoms added and removed, and may take any shape. The main value has the Fermi level at the middle of each method's own gap, and on each side the charge that HSE06 makes stable there, among those found. The cores' own bands keep their filling.", "cell": "A periodic cell of 576 atoms, 12.8 Å long along the line, has two straight dislocations of opposite sign, joined by a ribbon of intrinsic stacking fault. Each lies 15 Å from the nearest other, and the cell was strained to cancel its mean stress, except along the line. The two cores are chemically unlike, and can carry opposite charges, which shifts each one's electrostatic potential. One dislocation takes the defect.", "method": "Plane-wave PAW DFT in our DFT code, at 0 K, with no vibrations or spin–orbit coupling. Every run has a cutoff of 330 eV (the middle of its fade, and below the program's default for many elements) and Gaussian smearing of 0.01 eV. r²SCAN relaxed the structures, at its own lattice. The values in HSE06 and a dielectric-dependent r²SCAN hybrid (11.4% exact exchange, which is 1/ε∞ in r²SCAN) are single points on those. Each supercell's energy follows our DFT code's search for lower electronic states, magnetic ones included. The reference is a perfect supercell of 576 atoms with the same length along the line. Forces are under 0.02 eV/Å, at the k-point (¼, ¼, ¼). Charged cells have Kumagai and Oba's correction, with r²SCAN's static permittivity (a mean of 8.8), and the two cells are aligned by the potential at the atoms farthest from the cores. A charge counts only where our own test finds its carriers bound to the defect, and not spread through the cell or along a core. A carrier that only a hybrid's own relaxation would trap is missed.", "search": "At the core the learned potential PET-MAD made 68 relaxations, from unlike sites and from random leaps. At each charge of the main search another learned potential relaxed 47 starts. DFT relaxed 22 structures: the lowest of those and some sites picked for their strain or bonding, and at other charges its own lowest and some with a bond opened. The perfect crystal was searched likewise, with 9 in DFT.", "known_errors": "This kind of calculation missed its small check against measurements. In Si, r²SCAN binds neutral O 44% and neutral B 90% more strongly than measured, and neutral Au 53% more weakly, though measurements average over sites. A weaker check of sites, mostly against images of nitride alloys, passed with 9 of 10: in eight cases in GaN, AlN and diamond (four from one experiment) r²SCAN puts the solute on the observed side of the core, as its size alone would, and in GaN it picks the dislocation that gathers more Al, but not the one that gathers more Mg. Binding energies in other hosts, and the charge levels, are unchecked. In 15 repeats, a cell with 1.8 times the atoms changed r²SCAN's binding by 0.025 eV (3%) on average, and by up to 0.08 eV (20%) for a charged dopant in GaAs. In 5, a longer line changed it by 0.016 eV (1%) on average. In 29 random cases, two searches from different seeds, one twice as wide and neither with exchanges of atoms, gave main values within 0.05 eV in 25. For a vacancy and an interstitial in SiC they differed by 0.6 and 0.7 eV (19 and 66%). In 6 cases the energy at some charge differed by over 0.1 eV, so the other charges and the levels are less sure. On 67 bindings in 14 semiconductors, r²SCAN in VASP differed by 0.024 eV (2%) on average, and at most by 0.18 eV (43%), for Cu in InP. That leaves out five in which VASP ended in another spin state, and those in which it gave no value. In 58 tests of r²SCAN, PBEsol and RPBE on small cells, these settings gave forces within 0.5% of those at 600 eV with the default cores.", "doubts": ["A charged defect's binding here includes the electrostatic potential of a charged line, which depends on the distance to the other core, and in a real crystal on its screening."], "charge": {"at_the_core": -1, "in_the_perfect_crystal": -1}, "binding_energy_eV": {"r²SCAN": 1.84, "HSE06": 1.93, "dielectric-dependent r²SCAN hybrid": 1.91}, "agreement": "All find attraction. They span 0.09 eV, or 5% of their mean size.", "by_charge": {"+2": {"r²SCAN at the core": "leaves holes in a band", "r²SCAN in the perfect crystal": "4 P at 2.13–2.16 Å, 0.0 μB, and metastable, as freeing carriers to a band gains 0.17 eV"}, "+1": {"r²SCAN at the core": "not calculated", "r²SCAN in the perfect crystal": "4 P at 2.13–2.17 Å, 1.0 μB"}, "0": {"r²SCAN at the core": "4 P at 2.14–2.19 Å, 0.0 μB", "r²SCAN in the perfect crystal": "4 P at 2.14 Å, 0.0 μB", "binding_eV": {"r²SCAN": 1.92, "HSE06": 2.05}}, "−1": {"r²SCAN at the core": "4 P at 2.12–2.19 Å, 1.0 μB", "r²SCAN in the perfect crystal": "4 P at 2.12–2.13 Å, 1.0 μB", "binding_eV": {"r²SCAN": 1.84, "HSE06": 1.93}}, "−2": {"r²SCAN at the core": "4 P at 2.10–2.19 Å, 0.0 μB", "r²SCAN in the perfect crystal": "4 P at 2.11 Å, 0.0 μB", "binding_eV": {"r²SCAN": 1.8, "HSE06": 1.85}}}, "charge_levels": {"about": "Transitions between the charges that count, in eV above the perfect crystal's valence edge, so with no shallow, hydrogen-like ones. HSE06 has only the charges that r²SCAN makes stable, or nearly so, in or near its gap, at the core or in the crystal. The core's are given only within the window in which the clean core stays neutral, as judged by the clean array's bands and by opening a bond to trap two carriers.", "r²SCAN": {"crystal's_gap": 1.42, "in_the_perfect_crystal": {"+1/0": 0.04, "0/−1": 0.49, "−1/−2": 1.09}, "window": [0.15, 1.15], "at_the_core": {"0/−1": 0.57}, "binding_eV_with_the_Fermi_level_at_the_window's_ends": [1.92, 1.8]}, "HSE06": {"crystal's_gap": 1.96, "in_the_perfect_crystal": {"+1/0": 0.09, "0/−1": 0.66, "−1/−2": 1.38}, "window": [0.16, 1.68], "at_the_core": {"0/−1": 0.78, "−1/−2": 1.46}, "binding_eV_with_the_Fermi_level_at_the_window's_ends": [2.05, 1.85]}}, "by_place": {"about": "r²SCAN's binding at each unlike place that it relaxed, with the charge 0 there and in the perfect crystal.", "columns": ["x from the core's middle (Å)", "y", "the clean site's volume (% over the crystal's)", "nearest atoms", "binding (eV)"], "rows": [[-1.7, 0.0, 7.5, "4 P at 2.14–2.19 Å", 1.92], [1.5, -0.1, 7.2, "4 P at 2.13–2.18 Å", 1.71], [0.3, 2.5, 5.9, "4 P at 2.17–2.19 Å", 1.49], [0.3, 2.5, 7.0, "4 P at 2.17–2.19 Å", 1.45], [-6.6, -7.9, 0.0, "4 P at 2.12–2.17 Å", -0.01, "between the dislocations"], [0.8, -5.4, -3.3, "4 P at 2.10–2.12 Å", -0.2]]}, "structures_in_r²SCAN": {"about": "Of the main states. Atoms are given in Å from the guest, with z along the line, and at the core y normal to {111}. The crystal's nearest neighbours are 1.96 Å apart. A Löwdin charge depends on its basis, and suits only a comparison of the two places.", "clean_core": {"period_ang": 6.42, "in_6.42_ang_of_line": {"rings_of_3_4_5_or_7_atoms": {"5": 3}, "atoms_without_their_four_usual_neighbours": {"P bonded to 3 B and 1 P": 2}}, "shortest_and_longest_bonds_ang": {"B–P": [1.9, 2.08], "P–P": [2.35, 2.35]}, "least_and_greatest_bond_angle_deg": [92, 123]}, "at_the_core": {"ang_from_the_core's_middle": 1.7, "side": "level with its middle", "clean_site's_Voronoi_volume_percent_over_the_crystal's": 7.5, "clean_site's_neighbours": {"P": 4}, "electron's_potential_energy_at_the_clean_site_over_the_far_atoms'_eV": -0.69, "nearest_atoms": "4 P at 2.12–2.19 Å", "ang_off_its_site": 0.05, "host_atoms_that_moved_over_0.3_bonds": 0, "Lowdin_charge_e": 0.83, "moment_added_to_the_cell_muB": 1.0, "guest's_Hirshfeld_moment_muB": 0.22, "charge_correction_eV": 0.11, "atoms": ["Cu 0.00 0.00 0.00", "P 1.73 -0.88 -0.85", "P -1.10 -0.71 1.70", "P 0.25 2.08 0.46", "P -1.11 -0.81 -1.70", "B -0.75 2.59 -1.22", "B -0.12 -0.07 -3.20", "B 1.62 -2.77 -0.39", "B -2.86 -0.03 -1.53", "B -1.13 -2.68 1.48", "B -0.17 -0.02 3.29", "B -2.87 -0.01 1.72", "P -0.23 -3.35 -0.20", "B -0.77 2.68 1.98", "P 0.16 1.90 -2.84", "B 2.14 2.61 0.66", "B 3.41 -0.05 -0.64", "B -1.16 -2.75 -1.79"]}, "in_the_perfect_crystal": {"nearest_atoms": "4 P at 2.12–2.13 Å", "ang_off_its_site": 0.02, "host_atoms_that_moved_over_0.3_bonds": 0, "Lowdin_charge_e": 0.84, "moment_added_to_the_cell_muB": 1.0, "guest's_Hirshfeld_moment_muB": 0.24, "charge_correction_eV": 0.11, "atoms": ["Cu 0.00 0.00 0.00", "P 0.01 2.12 -0.04", "P -2.00 -0.72 0.04", "P 1.03 -0.77 1.70", "P 1.07 -0.71 -1.70", "B 0.02 -0.03 3.21", "B 0.04 -0.01 -3.21", "B -0.92 2.64 1.60", "B -2.80 -0.02 -1.60", "B -1.87 -2.66 0.01", "B 1.88 2.65 -0.02", "B 0.97 -2.65 -1.62", "B 2.82 -0.03 1.62", "B -2.83 -0.02 1.63", "B -0.92 2.68 -1.64", "B 0.97 -2.69 1.64", "B 2.86 -0.02 -1.65"]}}, "run_times": ["r²SCAN relaxation of the host alone in the dipole's cell, with a search for lower electronic states, in our DFT code (576 atoms): 23 s on one H100.", "a search of a defect's sites and shapes, with the learned potential PET-MAD, 2 runs (576 atoms): 275 to 446 s each on 16 vCPUs (AMD EPYC 9755).", "r²SCAN relaxation of the defect in the dipole's cell, with a search for lower electronic states, in our DFT code, 22 runs (576 atoms): 25 to 41 s each on one H100.", "relaxations with a learned potential, and not DFT, 9 runs (576 atoms): 3 to 10 s each on one shared H100.", "HSE06 single point of the defect in the dipole's cell, with a search for lower electronic states, in our DFT code, 3 runs (576 atoms): 40 to 42 s each on one H100.", "HSE06 single point of the host alone in the dipole's cell, with a search for lower electronic states, in our DFT code (576 atoms): 33 s on one H100.", "r²SCAN relaxation of carriers that the clean core traps, in the dipole's cell, with a search for lower electronic states, in our DFT code, 2 runs (576 atoms): 20 to 26 s each on one H100.", "HSE06 single point of carriers that the clean core traps, in the dipole's cell, with a search for lower electronic states, in our DFT code (576 atoms): 36 s on one H100.", "dielectric-dependent r²SCAN hybrid single point of the defect in the dipole's cell, with a search for lower electronic states, in our DFT code (576 atoms): 49 s on one H100.", "dielectric-dependent r²SCAN hybrid single point of the host alone in the dipole's cell, with a search for lower electronic states, in our DFT code (576 atoms): 44 s on one H100.", "r²SCAN relaxation of the host alone in the perfect supercell, with a search for lower electronic states, in our DFT code (576 atoms): 20 s on one H100.", "r²SCAN relaxation of the defect in the perfect supercell, with a search for lower electronic states, in our DFT code, 9 runs (576 atoms): 25 to 65 s each on one H100.", "HSE06 single point of the defect in the perfect supercell, with a search for lower electronic states, in our DFT code, 5 runs (576 atoms): 41 to 258 s each on one H100.", "HSE06 single point of the host alone in the perfect supercell, with a search for lower electronic states, in our DFT code (576 atoms): 32 s on one H100.", "dielectric-dependent r²SCAN hybrid single point of the defect in the perfect supercell, with a search for lower electronic states, in our DFT code (576 atoms): 72 s on one H100.", "dielectric-dependent r²SCAN hybrid single point of the host alone in the perfect supercell, with a search for lower electronic states, in our DFT code (576 atoms): 41 s on one H100."]}